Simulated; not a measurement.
{"formula": "Rh3Sb", "space_group": "Pm-3m", "property": "plasma frequency and Fermi velocity", "method": {"name": "r²SCAN", "program": "The DFT code and BoltzTraP2 26.3.1", "known_error": "In our tests on 28 metals, its plasma frequencies missed the measured ones by 13% in the median and were mostly too high, most of all in the magnets Fe and FeSn, at 1.7 and 2.6 times the measured."}, "notes": ["BoltzTraP2 interpolated the bands from 140 irreducible k-points. The sums over the Fermi surface are at 300 K, without spin–orbit coupling. The plasma frequency is Drude's, unscreened. All electrons are taken to have one mean free path λ, which isn't calculated. Correlations that make electrons heavier are left out."], "values": {"plasma_frequency_eV": 3.58, "rms_fermi_velocity_1e5_m_per_s": 4.47, "resistivity_times_mean_free_path_1e-16_ohm_m2": 17.4}, "structure": {"cell": {"a": 3.926}, "sites": [["Rh", "3c", 0, 0.5, 0.5], ["Sb", "1a", 0, 0, 0]], "relaxed_in": "r²SCAN", "starting_structure": "a calculated one from the Materials Project"}, "ground_state": {"method": "r²SCAN", "program": "dft", "energy_above_hull_meV_per_atom": 9, "magnetic_order": "none"}, "notes_on_the_results": {"notes": ["On their own k-mesh, these sums have 0.37 states per eV and atom at the Fermi level."]}, "run_times": {"this_property": ["r²SCAN single point with band energies, 3 runs (4 atoms, 686 k-points): from 6 s (bands at 60 k-points) to 10 s (bands at 320 k-points) on 4 vCPUs (AMD EPYC), summing to 24 s.", "BoltzTraP2, band interpolation and Boltzmann transport, 2 runs (4 atoms): 4 s (4 bands, 60 irreducible k-points) and 5 s (5 bands, 140 irreducible k-points) on 4 vCPUs (AMD EPYC).", "Together these used 2.2 vCPU-minutes."]}}